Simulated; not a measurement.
{"material": "amorphous Si₀.₇Y₀.₃O₁.₈₅ on GaAs", "family": "amorphous insulators on silicon, germanium and other cubic channels", "design": {"channel": "GaAs", "host": "Si", "guest": "Y", "share": 0.3, "nitrogen": 0}, "what": "one periodic stack of amorphous Si₀.₇Y₀.₃O₁.₈₅ and GaAs(001), with two interfaces", "formula": "Ga48Y14As40O99Si33", "method": "A stack is periodic, with two abrupt interfaces on GaAs(001), and has no native oxide, interlayer, hydrogen or fixed charge. Both of the channel's faces end in Ga. The insulator has just enough extra anions to take the electrons of the faces' cut bonds. The insulator was melted and quenched between the faces by the learned potential PET-MAD, with every mass set to 25 u, under restraints that keep the channel whole, its back bonds free of anions, the anions apart and the film unpolarised. Then r²SCAN relaxed it for up to about eight steps at one k-point, with the channel's inner planes held, and lined up the two sides by the potentials at their atoms. The insulator's edges are medians over 6 cells of the glass alone, which PET-MAD quenched and r²SCAN relaxed. They are from PBE0 with 1/ε∞ of exact exchange, in one snapshot of PET-MAD's zero-point and 300 K vibrations. The channel's edges are HSE06's at r²SCAN's lattice, with the valence edge raised as spin–orbit coupling raises r²SCAN's. The code is our DFT code, but for the channel's lattice and spin–orbit shift and the glass's ε∞, which are VASP's.", "check_against_measurements": {"summary": "This method failed its check, against internal photoemission from one group on 12 channels and photoemission from seven groups on silicon. Between channels, a change in the insulator's conduction edge over the channel's valence edge was 0.68 eV off (root mean square), where 0.5 was allowed and predicting no change gives 0.70. A change of insulator was 0.69 eV off for electrons, against 0.64, and 0.87 for holes, against 0.92. Without silica, both were about twice as far off as predicting no change. Against internal photoemission, the conduction edges of insulators other than silica lay 0.5 eV too low on silicon, on average, and 0.5 eV too high on germanium. Barriers for holes were 0.7 eV too high on average, and Al₂O₃'s and HfO₂'s on silicon 0.9 to 2.3 eV too high. Nine of the alloy channels weren't compared, SiGe among them. The channel's gap, which the barrier for electrons subtracts, is unchecked, as are the density, the permittivity and the bonds.", "properties": {}}, "caveats": ["The potential feels no long-range field, and it sets where the ions near the interface end up, and so the interface's dipole. Melting eight pairs again in r²SCAN moved their mean barriers by up to 0.7 eV, and the standard errors leave that out.", "A stack has a gap if r²SCAN gives it over 0.3 eV at its one k-point. The others are averaged in, and the mean is unsound if they are the majority.", "By our own rule, a cell is partly crystallised if its cations' strongest Bragg peak is over half a perfect crystal's. Glassy ones have 0.15 to 0.4 of it, and some lie between.", "The hybrid's gaps of these glasses can miss those of real films by about 2 eV either way. Silica's is 9.9 eV against a measured 8.9 (Afanas'ev and Stesmans, 2000)."], "this_stack": {"electron_barrier_ev": 3.092, "hole_barrier_ev": 3.486, "r2scan_gap_at_one_k_point_ev": 1.73}, "mean_of_all_stacks": {"electron_barrier_ev": 2.963, "hole_barrier_ev": 3.616, "percent_with_a_gap": 100.0}, "partly_crystallised": false, "strongest_bragg_peak_of_the_cations": 0.14, "mean_atom_of_the_channel_faces": {"bonds_to_insulator_anions": 1.938, "bonds_to_insulator_cations": 0.062, "bonds_along_the_face": 0.0, "share_with_under_four_bonds": 0.062}, "largest_force_left_ev_angstrom": 0.054, "quench_ps": 13.8, "structure_from_learned_potential": {"lattice_angstrom": [[11.336, 0.0, 0.0], [0.0, 11.336, 0.0], [0.0, 0.0, 32.25]], "sites_fractional": [["Ga", 0.0294, 0.0458, 0.4336], ["Ga", 0.2407, 0.2485, 0.4401], ["Ga", 0.0366, 0.5223, 0.4344], ["Ga", 0.248, 0.738, 0.4353], ["Ga", 0.5069, 0.0195, 0.4475], ["Ga", 0.7315, 0.2104, 0.4447], ["Ga", 0.5294, 0.5279, 0.4415], ["Ga", 0.7402, 0.7312, 0.4274], ["As", 0.137, 0.3805, 0.3925], ["As", 0.3801, 0.1282, 0.3982], ["As", 0.1324, 0.8835, 0.3956], ["As", 0.3875, 0.626, 0.3941], ["As", 0.634, 0.3729, 0.4023], ["As", 0.8711, 0.1297, 0.3935], ["As", 0.6201, 0.8846, 0.3988], ["As", 0.8883, 0.6244, 0.3921], ["Ga", 0.0013, 0.2553, 0.3515], ["Ga", 0.2563, 0.0033, 0.352], ["Ga", 0.009, 0.761, 0.3507], ["Ga", 0.2591, 0.5047, 0.35], ["Ga", 0.5034, 0.2547, 0.354], ["Ga", 0.7517, 0.0011, 0.3511], ["Ga", 0.5023, 0.7547, 0.3509], ["Ga", 0.7509, 0.4956, 0.3523], ["As", 0.125, 0.125, 0.3076], ["As", 0.375, 0.375, 0.3076], ["As", 0.125, 0.625, 0.3076], ["As", 0.375, 0.875, 0.3076], ["As", 0.625, 0.125, 0.3076], ["As", 0.875, 0.375, 0.3076], ["As", 0.625, 0.625, 0.3076], ["As", 0.875, 0.875, 0.3076], ["Ga", 0.0, 0.0, 0.2636], ["Ga", 0.25, 0.25, 0.2636], ["Ga", 0.0, 0.5, 0.2636], ["Ga", 0.25, 0.75, 0.2636], ["Ga", 0.5, 0.0, 0.2636], ["Ga", 0.75, 0.25, 0.2636], ["Ga", 0.5, 0.5, 0.2636], ["Ga", 0.75, 0.75, 0.2636], ["As", 0.125, 0.375, 0.2197], ["As", 0.375, 0.125, 0.2197], ["As", 0.125, 0.875, 0.2197], ["As", 0.375, 0.625, 0.2197], ["As", 0.625, 0.375, 0.2197], ["As", 0.875, 0.125, 0.2197], ["As", 0.625, 0.875, 0.2197], ["As", 0.875, 0.625, 0.2197], ["Ga", 0.0, 0.25, 0.1758], ["Ga", 0.25, 0.0, 0.1758], ["Ga", 0.0, 0.75, 0.1758], ["Ga", 0.25, 0.5, 0.1758], ["Ga", 0.5, 0.25, 0.1758], ["Ga", 0.75, 0.0, 0.1758], ["Ga", 0.5, 0.75, 0.1758], ["Ga", 0.75, 0.5, 0.1758], ["As", 0.125, 0.125, 0.1318], ["As", 0.375, 0.375, 0.1318], ["As", 0.125, 0.625, 0.1318], ["As", 0.375, 0.875, 0.1318], ["As", 0.625, 0.125, 0.1318], ["As", 0.875, 0.375, 0.1318], ["As", 0.625, 0.625, 0.1318], ["As", 0.875, 0.875, 0.1318], ["Ga", 0.0011, 0.9974, 0.0886], ["Ga", 0.2432, 0.2591, 0.0874], ["Ga", 0.9934, 0.5052, 0.0861], ["Ga", 0.2525, 0.7506, 0.085], ["Ga", 0.4966, 0.9985, 0.0895], ["Ga", 0.7498, 0.2569, 0.0881], ["Ga", 0.4974, 0.5009, 0.0883], ["Ga", 0.7534, 0.7508, 0.0872], ["As", 0.118, 0.388, 0.0412], ["As", 0.3622, 0.1199, 0.0474], ["As", 0.1251, 0.8827, 0.0401], ["As", 0.3707, 0.612, 0.0426], ["As", 0.6287, 0.3897, 0.0423], ["As", 0.8822, 0.1317, 0.0491], ["As", 0.6242, 0.8756, 0.0471], ["As", 0.8739, 0.6326, 0.0364], ["Ga", 0.0097, 0.2416, 0.0008], ["Ga", 0.221, 0.0388, 0.9958], ["Ga", 0.0268, 0.7389, 0.9934], ["Ga", 0.2214, 0.5194, 0.9911], ["Ga", 0.502, 0.2401, 0.0134], ["Ga", 0.7385, 0.0235, 0.0108], ["Ga", 0.5024, 0.7445, 0.0059], ["Ga", 0.7289, 0.531, 0.9903], ["O", 0.5313, 0.709, 0.613], ["O", 0.9884, 0.8084, 0.9434], ["O", 0.7449, 0.4881, 0.5219], ["Y", 0.7508, 0.0822, 0.5376], ["O", 0.9434, 0.0104, 0.9065], ["Si", 0.0545, 0.3947, 0.6021], ["O", 0.9174, 0.6379, 0.665], ["Si", 0.9026, 0.7907, 0.5413], ["O", 0.1854, 0.8569, 0.6615], ["O", 0.9408, 0.3623, 0.6302], ["Si", 0.399, 0.2791, 0.692], ["O", 0.8148, 0.2186, 0.4927], ["Si", 0.304, 0.409, 0.7637], ["O", 0.83, 0.9076, 0.5467], ["O", 0.3617, 0.2895, 0.6447], ["O", 0.6164, 0.9044, 0.5828], ["O", 0.8947, 0.2674, 0.9637], ["Si", 0.6456, 0.7685, 0.5912], ["O", 0.4557, 0.7157, 0.9056], ["O", 0.7078, 0.7438, 0.8351], ["O", 0.0256, 0.0085, 0.6989], ["O", 0.2264, 0.4209, 0.9423], ["O", 0.6273, 0.1304, 0.9886], ["O", 0.257, 0.0086, 0.9405], ["Si", 0.8831, 0.8998, 0.9324], ["Y", 0.5311, 0.3893, 0.8364], ["Si", 0.6381, 0.3843, 0.6736], ["Si", 0.5872, 0.1791, 0.9426], ["Si", 0.5102, 0.6198, 0.6535], ["Si", 0.6486, 0.7641, 0.7223], ["O", 0.4728, 0.6661, 0.8269], ["O", 0.4248, 0.3589, 0.5544], ["Y", 0.5511, 0.062, 0.6995], ["Y", 0.4154, 0.1702, 0.5361], ["O", 0.1106, 0.0945, 0.6284], ["O", 0.9699, 0.977, 0.4802], ["O", 0.1199, 0.1593, 0.4563], ["Si", 0.0564, 0.8724, 0.6798], ["Si", 0.8154, 0.3319, 0.9299], ["O", 0.5701, 0.1109, 0.5692], ["O", 0.6216, 0.1113, 0.4722], ["O", 0.7169, 0.4436, 0.7085], ["O", 0.4013, 0.0747, 0.8506], ["O", 0.8589, 0.9394, 0.8325], ["O", 0.0423, 0.8137, 0.5288], ["O", 0.4633, 0.2433, 0.9563], ["Y", 0.2567, 0.2047, 0.9183], ["O", 0.9961, 0.3915, 0.8222], ["O", 0.1173, 0.7331, 0.8104], ["O", 0.0036, 0.4789, 0.5657], ["Si", 0.1872, 0.8499, 0.8232], ["Y", 0.3403, 0.8264, 0.6244], ["O", 0.329, 0.8465, 0.5585], ["Si", 0.5376, 0.0627, 0.8622], ["Y", 0.8861, 0.3652, 0.5274], ["Si", 0.8897, 0.7356, 0.6295], ["O", 0.3719, 0.3175, 0.7943], ["O", 0.5781, 0.6732, 0.6918], ["O", 0.6243, 0.8957, 0.7096], ["O", 0.5586, 0.072, 0.9119], ["Si", 0.3276, 0.8875, 0.5109], ["O", 0.1626, 0.6632, 0.9714], ["Si", 0.7395, 0.8715, 0.8538], ["Si", 0.9174, 0.6761, 0.7148], ["O", 0.5526, 0.4818, 0.6472], ["Si", 0.6383, 0.1698, 0.79], ["O", 0.8791, 0.3187, 0.885], ["O", 0.9399, 0.268, 0.7502], ["O", 0.9592, 0.1424, 0.8365], ["O", 0.927, 0.7048, 0.5816], ["O", 0.5485, 0.2811, 0.6919], ["Si", 0.3306, 0.4622, 0.9105], ["Y", 0.2699, 0.8186, 0.9365], ["O", 0.6566, 0.6371, 0.4659], ["O", 0.8512, 0.6995, 0.5049], ["O", 0.2843, 0.5364, 0.7831], ["O", 0.6543, 0.5318, 0.804], ["O", 0.5769, 0.5202, 0.8875], ["O", 0.377, 0.3499, 0.885], ["Y", 0.9333, 0.0766, 0.7679], ["O", 0.2022, 0.9518, 0.499], ["Si", 0.1333, 0.1361, 0.5809], ["Si", 0.0325, 0.1273, 0.6681], ["O", 0.3622, 0.3984, 0.7176], ["O", 0.0169, 0.7826, 0.7174], ["Y", 0.0971, 0.5504, 0.7946], ["O", 0.7833, 0.8474, 0.9007], ["Si", 0.6105, 0.6662, 0.8094], ["O", 0.0864, 0.2718, 0.5753], ["O", 0.1362, 0.6373, 0.4569], ["O", 0.2617, 0.5047, 0.535], ["Y", 0.3429, 0.4461, 0.612], ["Si", 0.9935, 0.2856, 0.8564], ["Si", 0.5297, 0.5972, 0.925], ["O", 0.4578, 0.5004, 0.4893], ["O", 0.0515, 0.0484, 0.5525], ["O", 0.9573, 0.8551, 0.6429], ["O", 0.5933, 0.7358, 0.7668], ["O", 0.607, 0.1771, 0.841], ["O", 0.6599, 0.0729, 0.6434], ["O", 0.2858, 0.7974, 0.8612], ["O", 0.4184, 0.5234, 0.945], ["O", 0.4007, 0.8336, 0.9783], ["Si", 0.7262, 0.6222, 0.5122], ["Si", 0.8409, 0.259, 0.6262], ["O", 0.3687, 0.6236, 0.6483], ["Y", 0.0988, 0.5954, 0.5241], ["O", 0.7178, 0.3179, 0.6396], ["O", 0.1415, 0.174, 0.977], ["O", 0.6616, 0.6999, 0.5476], ["O", 0.4265, 0.9904, 0.4977], ["Si", 0.3795, 0.6857, 0.8631], ["O", 0.9962, 0.4686, 0.485], ["O", 0.1627, 0.4536, 0.6242], ["O", 0.8963, 0.1555, 0.656], ["O", 0.0917, 0.9436, 0.8467], ["O", 0.6203, 0.9501, 0.8484], ["O", 0.6859, 0.2662, 0.924], ["O", 0.3236, 0.3056, 0.4866], ["O", 0.7488, 0.7526, 0.625], ["O", 0.6074, 0.639, 0.9661], ["O", 0.2588, 0.9277, 0.791], ["O", 0.3007, 0.5692, 0.8763], ["Si", 0.0684, 0.9546, 0.5153], ["O", 0.7883, 0.4668, 0.9435], ["O", 0.5273, 0.104, 0.7692], ["O", 0.3426, 0.7809, 0.4783], ["O", 0.8295, 0.2198, 0.5777], ["O", 0.368, 0.155, 0.7141], ["O", 0.4538, 0.9808, 0.6353], ["O", 0.097, 0.2329, 0.6929], ["Si", 0.9687, 0.0088, 0.8578], ["Si", 0.0832, 0.263, 0.7423], ["Y", 0.3293, 0.1074, 0.7843], ["O", 0.1591, 0.3793, 0.7542], ["Y", 0.7998, 0.4241, 0.7661], ["O", 0.7538, 0.1061, 0.772], ["O", 0.2676, 0.1224, 0.5681], ["O", 0.6515, 0.3116, 0.7851], ["O", 0.818, 0.9446, 0.9723], ["Si", 0.5722, 0.0212, 0.6098], ["O", 0.7889, 0.7321, 0.7239], ["Si", 0.3639, 0.4235, 0.5146], ["O", 0.1143, 0.2547, 0.8798], ["O", 0.1286, 0.1506, 0.7688], ["O", 0.9458, 0.5715, 0.7477]]}, "structure_after_r2scan": {"lattice_angstrom": [[11.336, 0.0, 0.0], [0.0, 11.336, 0.0], [0.0, 0.0, 32.25]], "sites_fractional": [["Ga", 0.0227, 0.0396, 0.4321], ["Ga", 0.2313, 0.2413, 0.4398], ["Ga", 0.0267, 0.5177, 0.4337], ["Ga", 0.2409, 0.7314, 0.4354], ["Ga", 0.4981, 0.0129, 0.4472], ["Ga", 0.7227, 0.206, 0.4435], ["Ga", 0.5163, 0.5218, 0.4413], ["Ga", 0.7394, 0.7282, 0.4343], ["As", 0.1318, 0.3769, 0.3927], ["As", 0.3751, 0.1257, 0.3982], ["As", 0.1297, 0.8798, 0.3955], ["As", 0.3815, 0.6228, 0.3937], ["As", 0.627, 0.3705, 0.4023], ["As", 0.8664, 0.1284, 0.3928], ["As", 0.6193, 0.8783, 0.4009], ["As", 0.88, 0.6241, 0.3932], ["Ga", 0.9986, 0.2527, 0.3511], ["Ga", 0.2538, 0.0007, 0.3518], ["Ga", 0.0049, 0.7578, 0.3511], ["Ga", 0.2548, 0.5009, 0.3499], ["Ga", 0.5004, 0.2518, 0.3538], ["Ga", 0.7483, 0.997, 0.3515], ["Ga", 0.5012, 0.7521, 0.3516], ["Ga", 0.7471, 0.4936, 0.3527], ["As", 0.125, 0.125, 0.3076], ["As", 0.375, 0.375, 0.3076], ["As", 0.125, 0.625, 0.3076], ["As", 0.375, 0.875, 0.3076], ["As", 0.625, 0.125, 0.3076], ["As", 0.875, 0.375, 0.3076], ["As", 0.625, 0.625, 0.3076], ["As", 0.875, 0.875, 0.3076], ["Ga", 0.0, 0.0, 0.2636], ["Ga", 0.25, 0.25, 0.2636], ["Ga", 0.0, 0.5, 0.2636], ["Ga", 0.25, 0.75, 0.2636], ["Ga", 0.5, 0.0, 0.2636], ["Ga", 0.75, 0.25, 0.2636], ["Ga", 0.5, 0.5, 0.2636], ["Ga", 0.75, 0.75, 0.2636], ["As", 0.125, 0.375, 0.2197], ["As", 0.375, 0.125, 0.2197], ["As", 0.125, 0.875, 0.2197], ["As", 0.375, 0.625, 0.2197], ["As", 0.625, 0.375, 0.2197], ["As", 0.875, 0.125, 0.2197], ["As", 0.625, 0.875, 0.2197], ["As", 0.875, 0.625, 0.2197], ["Ga", 0.0, 0.25, 0.1758], ["Ga", 0.25, 0.0, 0.1758], ["Ga", 0.0, 0.75, 0.1758], ["Ga", 0.25, 0.5, 0.1758], ["Ga", 0.5, 0.25, 0.1758], ["Ga", 0.75, 0.0, 0.1758], ["Ga", 0.5, 0.75, 0.1758], ["Ga", 0.75, 0.5, 0.1758], ["As", 0.125, 0.125, 0.1318], ["As", 0.375, 0.375, 0.1318], ["As", 0.125, 0.625, 0.1318], ["As", 0.375, 0.875, 0.1318], ["As", 0.625, 0.125, 0.1318], ["As", 0.875, 0.375, 0.1318], ["As", 0.625, 0.625, 0.1318], ["As", 0.875, 0.875, 0.1318], ["Ga", 0.0027, 0.9949, 0.0889], ["Ga", 0.2442, 0.2572, 0.0875], ["Ga", 0.9941, 0.504, 0.0861], ["Ga", 0.2547, 0.7475, 0.0852], ["Ga", 0.4986, 0.996, 0.0894], ["Ga", 0.7515, 0.2543, 0.0881], ["Ga", 0.5002, 0.4978, 0.0881], ["Ga", 0.7543, 0.7489, 0.0869], ["As", 0.1176, 0.383, 0.0417], ["As", 0.3633, 0.1164, 0.0477], ["As", 0.1257, 0.8767, 0.041], ["As", 0.3719, 0.6073, 0.0425], ["As", 0.6306, 0.3844, 0.0418], ["As", 0.8814, 0.1264, 0.0492], ["As", 0.6226, 0.8706, 0.0464], ["As", 0.8736, 0.6283, 0.0364], ["Ga", 0.0095, 0.2349, 0.0015], ["Ga", 0.2219, 0.0303, 0.9975], ["Ga", 0.0286, 0.7313, 0.9943], ["Ga", 0.2239, 0.5122, 0.9923], ["Ga", 0.5052, 0.2332, 0.0134], ["Ga", 0.7401, 0.0154, 0.0105], ["Ga", 0.5031, 0.7372, 0.0044], ["Ga", 0.7305, 0.5228, 0.9901], ["O", 0.5113, 0.6996, 0.6161], ["O", 0.9936, 0.8007, 0.944], ["O", 0.7357, 0.4784, 0.5213], ["Y", 0.7329, 0.0765, 0.5341], ["O", 0.9409, 0.0014, 0.9076], ["Si", 0.0355, 0.3861, 0.6012], ["O", 0.9046, 0.6256, 0.662], ["Si", 0.8806, 0.7843, 0.5388], ["O", 0.1653, 0.8482, 0.661], ["O", 0.9175, 0.3545, 0.6272], ["Si", 0.3852, 0.2644, 0.6911], ["O", 0.806, 0.2133, 0.4914], ["Si", 0.2936, 0.3935, 0.7633], ["O", 0.8093, 0.9016, 0.5442], ["O", 0.3463, 0.2758, 0.6441], ["O", 0.5964, 0.8885, 0.5823], ["O", 0.8941, 0.2549, 0.9641], ["Si", 0.6248, 0.7537, 0.5922], ["O", 0.4587, 0.7049, 0.9053], ["O", 0.7077, 0.7308, 0.8357], ["O", 0.0028, 0.9987, 0.6967], ["O", 0.2301, 0.4117, 0.944], ["O", 0.6286, 0.1227, 0.9883], ["O", 0.256, 0.0003, 0.9423], ["Si", 0.8851, 0.8886, 0.9332], ["Y", 0.524, 0.3813, 0.8352], ["Si", 0.6182, 0.3717, 0.6707], ["Si", 0.5873, 0.171, 0.9422], ["Si", 0.4852, 0.6065, 0.6549], ["Si", 0.6289, 0.7484, 0.7208], ["O", 0.4714, 0.6521, 0.827], ["O", 0.4118, 0.3482, 0.5548], ["Y", 0.5369, 0.0476, 0.6969], ["Y", 0.3951, 0.1603, 0.5361], ["O", 0.0812, 0.0882, 0.6258], ["O", 0.9573, 0.9641, 0.4768], ["O", 0.1127, 0.1502, 0.457], ["Si", 0.0346, 0.8632, 0.6779], ["Si", 0.8168, 0.3215, 0.9301], ["O", 0.5522, 0.0972, 0.5673], ["O", 0.6134, 0.1054, 0.4714], ["O", 0.7001, 0.4309, 0.7048], ["O", 0.4015, 0.0541, 0.8491], ["O", 0.8601, 0.9282, 0.8332], ["O", 0.0218, 0.8035, 0.5276], ["O", 0.4638, 0.235, 0.9567], ["Y", 0.2577, 0.1956, 0.9215], ["O", 0.0099, 0.3791, 0.8249], ["O", 0.1115, 0.7186, 0.8121], ["O", 0.9937, 0.4771, 0.5656], ["Si", 0.1827, 0.8352, 0.8242], ["Y", 0.3217, 0.8192, 0.6243], ["O", 0.3154, 0.841, 0.5586], ["Si", 0.5371, 0.0495, 0.8617], ["Y", 0.8793, 0.3565, 0.5263], ["Si", 0.8702, 0.7239, 0.6272], ["O", 0.3607, 0.3016, 0.794], ["O", 0.548, 0.6526, 0.6957], ["O", 0.6016, 0.8766, 0.7049], ["O", 0.5568, 0.0649, 0.9114], ["Si", 0.315, 0.8784, 0.5105], ["O", 0.1638, 0.6553, 0.973], ["Si", 0.7416, 0.8584, 0.8546], ["Si", 0.9003, 0.6626, 0.7118], ["O", 0.5291, 0.4697, 0.6468], ["Si", 0.63, 0.1582, 0.7885], ["O", 0.8812, 0.3078, 0.8853], ["O", 0.9297, 0.2595, 0.7522], ["O", 0.9618, 0.1307, 0.8378], ["O", 0.9, 0.6958, 0.5786], ["O", 0.5344, 0.2665, 0.6903], ["Si", 0.333, 0.4518, 0.9115], ["Y", 0.2646, 0.8114, 0.9363], ["O", 0.6383, 0.6282, 0.4661], ["O", 0.8223, 0.6988, 0.5015], ["O", 0.2758, 0.5206, 0.7834], ["O", 0.65, 0.5232, 0.8014], ["O", 0.5792, 0.5086, 0.8866], ["O", 0.3775, 0.3397, 0.8853], ["Y", 0.9267, 0.0653, 0.7697], ["O", 0.1873, 0.9378, 0.4987], ["Si", 0.1087, 0.1284, 0.5785], ["Si", 0.008, 0.1191, 0.6667], ["O", 0.3522, 0.3837, 0.7173], ["O", 0.9941, 0.7737, 0.7155], ["Y", 0.0882, 0.5382, 0.7932], ["O", 0.7868, 0.8334, 0.9013], ["Si", 0.6084, 0.6577, 0.809], ["O", 0.0604, 0.2641, 0.5722], ["O", 0.1283, 0.6309, 0.4566], ["O", 0.2507, 0.4953, 0.5367], ["Y", 0.3235, 0.4328, 0.6116], ["Si", 0.9978, 0.2729, 0.8581], ["Si", 0.5331, 0.5866, 0.9242], ["O", 0.4453, 0.4908, 0.4893], ["O", 0.0318, 0.0383, 0.5496], ["O", 0.9381, 0.8437, 0.6404], ["O", 0.5886, 0.7352, 0.7682], ["O", 0.6016, 0.1651, 0.8396], ["O", 0.6439, 0.0596, 0.6413], ["O", 0.2844, 0.7848, 0.8612], ["O", 0.4241, 0.5117, 0.9452], ["O", 0.3973, 0.8227, 0.9774], ["Si", 0.705, 0.6103, 0.5122], ["Si", 0.8192, 0.2495, 0.6237], ["O", 0.3445, 0.6104, 0.6481], ["Y", 0.0902, 0.5887, 0.523], ["O", 0.6947, 0.309, 0.6352], ["O", 0.1443, 0.1673, 0.9802], ["O", 0.6403, 0.6804, 0.5495], ["O", 0.4112, 0.9835, 0.4968], ["Si", 0.3795, 0.6744, 0.8637], ["O", 0.9868, 0.4641, 0.4847], ["O", 0.1444, 0.4324, 0.6261], ["O", 0.8717, 0.1514, 0.6563], ["O", 0.0912, 0.9275, 0.85], ["O", 0.6234, 0.938, 0.8498], ["O", 0.6867, 0.2576, 0.9239], ["O", 0.3097, 0.2973, 0.4875], ["O", 0.7288, 0.7392, 0.6257], ["O", 0.6099, 0.63, 0.9655], ["O", 0.2492, 0.9143, 0.7912], ["O", 0.3017, 0.5589, 0.8778], ["Si", 0.052, 0.9429, 0.513], ["O", 0.7926, 0.4567, 0.9442], ["O", 0.5209, 0.0905, 0.7673], ["O", 0.3331, 0.7687, 0.4797], ["O", 0.8116, 0.2075, 0.5758], ["O", 0.3556, 0.1408, 0.7136], ["O", 0.4363, 0.9724, 0.6339], ["O", 0.0762, 0.2213, 0.692], ["Si", 0.9695, 0.9973, 0.8592], ["Si", 0.0712, 0.2511, 0.7416], ["Y", 0.3229, 0.0927, 0.7842], ["O", 0.1493, 0.3665, 0.7525], ["Y", 0.785, 0.4136, 0.7613], ["O", 0.7478, 0.0945, 0.7727], ["O", 0.2447, 0.1173, 0.5679], ["O", 0.6403, 0.3005, 0.7834], ["O", 0.8207, 0.9293, 0.974], ["Si", 0.5555, 0.0083, 0.6077], ["O", 0.7681, 0.7112, 0.7198], ["Si", 0.3522, 0.4145, 0.515], ["O", 0.1143, 0.2373, 0.8832], ["O", 0.1188, 0.1382, 0.7674], ["O", 0.9316, 0.5597, 0.7452]]}, "definitions": "The barrier for holes is the channel's valence edge less the insulator's, and that for electrons is the insulator's conduction edge less the channel's. By our own rule, the glass's valence edge passes over one filled level for every 20 anions, which in oxides usually puts it 0.2 to 0.7 eV under the highest, and with nitrogen can put it further. Its conduction edge passes over up to as many empty levels that are spread over fewer than ten atoms.", "run_times": ["r²SCAN and HSE06 on the channel's crystal in our DFT code (8 atoms): 46 s on 16 vCPUs (Intel Xeon).", "melt, quench and vibrations of the glass with PET-MAD, 6 runs (114 atoms): 1,018 to 1,078 s each on 4 vCPUs (Intel Xeon).", "r²SCAN relaxation of the glass in our DFT code, 6 runs (114 atoms): 362 to 572 s each on 16 vCPUs (AMD EPYC, Intel Xeon).", "levels of the glass in our DFT code, once with HSE06 and twice with dielectric-dependent PBE0, 6 runs (114 atoms): 192 to 746 s each on 16 vCPUs (AMD EPYC, Intel Xeon).", "melt and quench of the insulator on the channel with PET-MAD, 10 runs (234 atoms): 440 to 1,219 s each on 16 vCPUs (AMD EPYC, Intel Xeon).", "r²SCAN relaxation of the stack in our DFT code, 10 runs (234 atoms): 242 to 496 s each on 16 vCPUs (AMD EPYC, Intel Xeon)."]}